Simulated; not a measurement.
{"formula": "TlSb4F13", "space_group": "I-4", "property": "spin–orbit splittings at the band edges", "method": {"name": "r²SCAN with spin–orbit coupling", "program": "dft", "known_error": "In our tests on 11 semiconductors with no atom heavier than tellurium, r²SCAN's split-off energies were typically 5% under the measured ones (in Carrier and Wei, arXiv:cond-mat/0403409), while its gaps are usually too narrow, and its spin splittings have had only one test against measurement (Sakano et al., arXiv:1205.3005)."}, "notes": ["The bands, and so the gap, were made self-consistent with spin–orbit coupling, with no atom moved.", "Coordinates of k are in the reciprocal axes of the conventional cell.", "The remaining notes are on the crystal's structure and ground state.", "Without spin–orbit coupling, the gap in r²SCAN of a halide of Tl or Pb is typically about 10% too narrow."], "structure": {"cell": {"a": 9.559, "c": 6.564}, "sites": [["Tl", "2a", 0, 0, 0], ["Sb", "8g", 0.0218, 0.3003, 0.4958], ["F", "2c", 0, 0.5, 0.25], ["F", "8g", 0.0736, 0.8489, 0.6542], ["F", "8g", 0.0813, 0.3676, 0.904], ["F", "8g", 0.0993, 0.7653, 0.2774]], "relaxed_in": "r²SCAN", "starting_structure": "a measured one from the Crystallography Open Database"}, "values": {"r²SCAN_gap_without_the_coupling_eV": 5.2, "r²SCAN_gap_with_the_coupling_eV": 5.11, "valence_top_at": "Γ", "conduction_bottom_at": "zone-boundary point k = (1, 0, 0)", "valence_spin_splitting_meV": 0, "valence_spin_splitting_coefficient_α_eV_Å": "under 0.05", "conduction_spin_splitting_meV": 0, "conduction_spin_splitting_coefficient_α_eV_Å": 0.13}, "ground_state": {"method": "r²SCAN", "program": "dft", "energy_above_hull_meV_per_atom": 0, "magnetic_order": "none"}, "notes_on_the_results": {"notes": ["Without the coupling, neither edge is a threefold level that lies clear of the other bands, so no split-off energy is given.", "Spins at the valence edge: the band's two branches lie within 1 meV of each other. Near Γ they have no splitting that is linear in k, or one with a coefficient under 0.05 eV Å. The fit gives about 0.011, which is too small to be resolved here.", "Spins at the conduction edge: the band's two branches lie within 1 meV of each other. Near the zone-boundary point k = (1, 0, 0) they part by 2αk, with a linear coefficient α of 0.13 eV Å across [0 0 1] and next to nothing along it. The spins turn the opposite way to k as k goes round the point, in Dresselhaus's pattern. Their component along any one axis makes up at most 50% of their squared length, with each direction of k weighted by its splitting squared. Rashba's pattern makes up 0% of the spins' squared length, with the same weights."]}, "run_times": {"this_property": ["r²SCAN+SOC single point with band energies (18 atoms, 32 k-points, with a search for the band edges over many further k-points): 49 s on 16 vCPUs (AMD EPYC)."]}}